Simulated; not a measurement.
{"formula": "NaGdCoWO6", "space_group": "P2_1", "property": "orbital make-up of the electronic states", "method": {"name": "r²SCAN+U (U = 2.3 eV on Co and 3 eV on W), with Löwdin's projections of the states", "program": "our DFT code", "known_error": "In our tests on eleven compounds of Cr to Ni, VASP's U, which acts on other orbitals than our DFT code's, gave the d states 1 to 9 points more of the valence edge, in one made the lowest empty state another band's, and moved the d states' centre up by up to 0.4 eV and the anion's p down by up to 0.6 in the five where those were compared, while another choice of orbitals often changes a share by 10 to 60% of itself."}, "notes": ["Our DFT code projects the states on free atoms' orbitals, made orthogonal by Löwdin's method, and our own script averages over energy, so counts and shares are approximate.", "A shell's centre is the mean energy of the middle 80% of its filled states, over all its element's atoms, and its marks are the means around their 10% and 90% points. Its count includes its share of the bonds, so a formally empty shell has one too.", "What a shell has below the lowest energy that is counted, as in the 2s bands of N, O and F, is left out, so its count can be short.", "r²SCAN puts Gd's filled 4f states about 3 eV too high, and its empty ones too low.", "Energies are from the valence-band top, and states are counted down to −12 eV. A shell may have gaps between its marks, so its centre is a mean and needn't be a level. Weight in a distant band can pull a mark far out, and the centre too.", "The U lowers the filled states of the shell that it acts on and raises the empty ones, so these figures depend on its size.", "The shares of the highest filled and the lowest empty state are means over any states that are degenerate with them. Those within 0.3 eV can differ, since a flatter band nearby can outweigh that state.", "The rest of the states lies in shells that aren't named, such as most elements' outer s, or in no orbital, as between the atoms. Most metals' empty p shells aren't projected on, so their neighbours' counts and shares take in part of that weight.", "The d shell of Gd is wide enough to take in part of the neighbours' states, so its weight in the filled states can be too high.", "These states are calculated without spin–orbit coupling, which would split Gd 4f and W 5d.", "The remaining notes are on the crystal's structure and ground state.", "In our tests on oxides, the gap in r²SCAN with a U missed measured ones by 0.5 eV on average, and was about as often too wide as too narrow.", "r²SCAN+U can choose the wrong magnetic order, or give one to a crystal that really has none."], "caution": "The crystal's structure or ground state is in some doubt; see the notes after the results.", "values": {"filled_shells": {"Gd 5d": {"electrons_per_atom": 1.2, "centre_eV": -3.46, "lower_mark_eV": -5.6, "upper_mark_eV": -1.5}, "Gd 4f": {"electrons_per_atom": 7.1, "centre_eV": -2.92, "lower_mark_eV": -3.3, "upper_mark_eV": -2.3}, "Co 3d": {"electrons_per_atom": 7.1, "centre_eV": -2.53, "lower_mark_eV": -5.3, "upper_mark_eV": -0.2}, "W 5d": {"electrons_per_atom": 3.0, "centre_eV": -4.95, "lower_mark_eV": -6.0, "upper_mark_eV": -3.0}, "O 2p": {"electrons_per_atom": 5.0, "centre_eV": -3.03, "lower_mark_eV": -5.5, "upper_mark_eV": -1.1}}, "shares_within_0.3_eV_of_the_valence_band_top_percent": {"Co 3d": 63, "O 2p": 34, "W 5d": 1, "Gd 5d": 1, "the rest": 1}, "shares_within_0.3_eV_of_the_conduction_band_bottom_percent": {"W 5d": 40, "Co 3d": 36, "O 2p": 15, "Gd 5d": 2, "Gd 4f": 2, "the rest": 5}, "shares_of_the_highest_filled_state_percent": {"Co 3d": 56, "O 2p": 42, "Gd 5d": 1, "the rest": 2}, "shares_of_the_lowest_empty_state_percent": {"Co 3d": 42, "W 5d": 39, "O 2p": 13, "Gd 5d": 1, "Gd 4f": 1, "the rest": 4}}, "structure": {"cell": {"a": 5.388, "b": 5.543, "c": 7.811, "beta": 90.28}, "sites": [["Na", "2a", 0.2457, 0, 0.0008], ["Gd", "2a", 0.2637, 0.0968, 0.5004], ["Co", "2a", 0.2501, 0.5419, 0.7519], ["W", "2a", 0.2409, 0.5374, 0.2334], ["O", "2a", 0.0479, 0.2195, 0.7802], ["O", "2a", 0.074, 0.2422, 0.2137], ["O", "2a", 0.1504, 0.5061, 0.4938], ["O", "2a", 0.3313, 0.5689, 0.011], ["O", "2a", 0.4412, 0.8125, 0.312], ["O", "2a", 0.4698, 0.8403, 0.6905]], "relaxed_in": "r²SCAN+U (U = 2.3 eV on Co and 3 eV on W)", "starting_structure": "a calculated one from the Open Quantum Materials Database"}, "ground_state": {"method": "r²SCAN+U", "program": "our DFT code", "energy_above_hull_meV_per_atom": 0, "magnetic_order": "antiferromagnetic"}, "notes_on_the_results": {"notes": ["The remaining notes are on the crystal's structure and ground state.", "The electrons with a U may settle in several states, and this is the lowest that a search found in this cell."]}, "run_times": {"this_property": ["Our DFT code, r²SCAN+U single point with density of states (40 atoms, 45 k-points, 490-point k-mesh for the density of states, spin-polarised): 6.6 min on 16 vCPUs (AMD EPYC)."]}}